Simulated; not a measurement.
{"series": "Core levels after adsorption of the hydrides of C, N, O and F on hydroxylated monoclinic ZrO₂(-111), with 4.5 bridging OH per nm²", "what_changes": "the element", "about": "These values are gathered from the members' own records, and the series may have further members that aren't given here. A pair of members is compared in the methods that have both. The methods disagree on it if two put it in opposite orders, each by more than any stated margin, and it's otherwise too close to tell if one is within that margin. Signs are counted likewise. A percentage is null where the mean size is within the margin. Agreement between methods doesn't show that they're right.", "quantities": [{"quantity": "shift of the named atom's line from the free molecule's, in eV", "methods_and_checks": ["Plane-wave PAW DFT in VASP 6.6.1, as the difference of total energies with and without a core hole, corrected on a surface for the hole's periodic images. Each functional takes the same structure, which r²SCAN+rVV10 in our DFT code relaxed, mostly from a learned potential's proposal. Each element's binding energies are tied to one measured line, so the functionals' agreement on their size shows little, and it's their changes between members that test them. The runs have a frozen core, and on our test molecules r²SCAN's 2p shifts of Al, Si, P and S were on average 6 to 7% larger than all-electron PySCF's, by up to 0.6 eV, and some metals' were off by as large a share or more. A small shift whose initial- and final-state parts nearly cancel can be off by a larger one. A member with unlike atoms of an element gives the sort that its note names. Unless the quantity names an element, that atom can be of another element from one member to the next, as the one that binds comes first. Outside metals each face has its own zero, its vacuum level, so a change of binding energy between faces includes that of their potentials, and spectra wouldn't show it as it stands. Members can differ in their site and coverage, and their own records have the known errors."], "members": [{"member": "NH3", "note": "1s of N in NH3, bonded to 3 H, and to Zr of the surface; counted from free NH3's N bonded to 3 H; its sort is unchecked against measurements", "r²SCAN": -1.16, "HSE06": -1.12, "PBEsol": -1.22}, {"member": "H2O", "note": "1s of O in H2O, bonded to 2 H, and to Zr of the surface; counted from free H2O's O bonded to 2 H; its sort is unchecked against measurements", "r²SCAN": -2.31, "HSE06": -2.3, "PBEsol": -2.36}, {"member": "HF", "note": "1s of F in HF, bonded to H, and to Zr of the surface; counted from free HF's F bonded to H; its sort is unchecked against measurements", "r²SCAN": -4.05, "HSE06": -4.12, "PBEsol": -4.1}], "agreement": {"margin": 0.1, "all methods": {"on_each_member's_sign": {"agree": 3, "disagree": 0}, "on_each_pair's_order": {"agree": 3, "disagree": 0}}, "HSE06 against r²SCAN": {"on_each_member's_sign": {"agree": 3, "disagree": 0}, "on_each_pair's_order": {"agree": 3, "disagree": 0}, "mean_difference": -0.00667, "mean_absolute_difference_as_percent_of_the_mean_size": 1.6, "mean_absolute_difference_in_changes_between_members_as_percent_of_their_mean_size": 3.8}, "PBEsol against r²SCAN": {"on_each_member's_sign": {"agree": 3, "disagree": 0}, "on_each_pair's_order": {"agree": 3, "disagree": 0}, "mean_difference": -0.0533, "mean_absolute_difference_as_percent_of_the_mean_size": 2.1, "mean_absolute_difference_in_changes_between_members_as_percent_of_their_mean_size": 0.3}}}, {"quantity": "shift from the substrate's own line, of a surface atom that the species has changed, in eV", "methods_and_checks": ["Plane-wave PAW DFT in VASP 6.6.1, as the difference of total energies with and without a core hole, corrected on a surface for the hole's periodic images. Each functional takes the same structure, which r²SCAN+rVV10 in our DFT code relaxed, mostly from a learned potential's proposal. Each element's binding energies are tied to one measured line, so the functionals' agreement on their size shows little, and it's their changes between members that test them. The runs have a frozen core, and on our test molecules r²SCAN's 2p shifts of Al, Si, P and S were on average 6 to 7% larger than all-electron PySCF's, by up to 0.6 eV, and some metals' were off by as large a share or more. A small shift whose initial- and final-state parts nearly cancel can be off by a larger one. A member with unlike atoms of an element gives the sort that its note names. Unless the quantity names an element, that atom can be of another element from one member to the next, as the one that binds comes first. Outside metals each face has its own zero, its vacuum level, so a change of binding energy between faces includes that of their potentials, and spectra wouldn't show it as it stands. Members can differ in their site and coverage, and their own records have the known errors."], "members": [{"member": "NH3", "note": "3d5/2 of surface Zr bonded to 6 O, and to N of the species; its sort is unchecked against measurements", "r²SCAN": -0.32, "HSE06": -0.35, "PBEsol": -0.3}, {"member": "H2O", "note": "3d5/2 of surface Zr bonded to 6 O, and to O of the species; its sort is unchecked against measurements", "r²SCAN": 0.33, "HSE06": 0.36, "PBEsol": 0.31}, {"member": "HF", "note": "3d5/2 of surface Zr bonded to 7 O, and to F of the species; its sort is unchecked against measurements", "r²SCAN": 0.38, "HSE06": 0.39, "PBEsol": 0.36}], "agreement": {"margin": 0.1, "all methods": {"on_each_member's_sign": {"agree": 3, "disagree": 0}, "on_each_pair's_order": {"agree": 2, "disagree": 0, "too_close_to_tell": 1}}, "HSE06 against r²SCAN": {"on_each_member's_sign": {"agree": 3, "disagree": 0}, "on_each_pair's_order": {"agree": 2, "disagree": 0, "too_close_to_tell": 1}, "mean_difference": 0.00333, "mean_absolute_difference_as_percent_of_the_mean_size": 6.8, "mean_absolute_difference_in_changes_between_members_as_percent_of_their_mean_size": 8.6}, "PBEsol against r²SCAN": {"on_each_member's_sign": {"agree": 3, "disagree": 0}, "on_each_pair's_order": {"agree": 2, "disagree": 0, "too_close_to_tell": 1}, "mean_difference": -0.00667, "mean_absolute_difference_as_percent_of_the_mean_size": 5.8, "mean_absolute_difference_in_changes_between_members_as_percent_of_their_mean_size": 5.7}}}]}